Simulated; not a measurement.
{"formula": "Ti2CoPt", "space_group": "P4/mmm", "property": "relaxed structure and formation energy", "method": {"name": "r²SCAN", "program": "dft", "known_error": "On magnetic metals in our tests, it missed measured formation enthalpies by 0.08 eV per atom and volumes by 2% on average. Its competing phases and elements may have used any of our builds. Put on one zero, their energies agreed within 0.13 meV per atom in nine of ten, but about one magnetic run in fifty ended in another state."}, "notes": ["A learned potential took the relaxation's first steps, and DFT finished it. No distortion of lower symmetry was looked for, except any that an order of spins or orbitals brings, so the crystal may be unstable against one.", "The values with spin–orbit coupling rest on a further run, with no atom moved and the spins started along c. All the others leave it out.", "The hull is built from a list of measured and predicted phases of these elements, in the same method. Most of those were relaxed by a learned potential and then loosely by DFT, which in a few left the potential's cell as it was.", "In our tests the cohesive energies of 22 transition metals missed by 0.4 eV per atom on average, and a compound carries its elements' errors in proportion.", "The states at the Fermi level are averaged over about 0.1 eV.", "The formation energy is relative to ω-Ti (lower in r²SCAN than its usual form), ferromagnetic fcc Co (lower in r²SCAN than its usual form) and fcc Pt.", "Our list of phases has no other structure of this formula, so none was compared.", "r²SCAN puts the magnetic metals Cr, Fe and Co too low in energy beside many of their compounds, so one that has been made can seem unstable, most of all where that element is among its competing phases. In our tests, the formation energies of CoSb, Co₂P, Zr₂Co, HfCo₂, FeGe, FeSi and Cr₃Si lay about 0.1 to 0.2 eV per atom above measured ones, but those of Pt's alloys with Cr or Fe (CrPt₃, FePt, FePt₃ and Fe₃Pt) lay about as far below.", "r²SCAN can give a metal moments that are too large, or that the real one lacks, and can choose the wrong order."], "values": {"formation_energy_eV_per_atom": -0.626, "energy_above_hull_meV_per_atom": 81, "cohesive_energy_eV_per_atom": 5.57, "band_gap_eV": 0.0, "states_at_fermi_level_per_eV_per_atom": 0.61, "unenhanced_sommerfeld_coefficient_mJ_per_K2_per_mol_of_atoms": 1.43, "density_g_per_cm3": 10.09, "volume_Å3_per_atom": 14.4, "magnetic_order": "ferrimagnetic", "kind_of_order_is_decided_in_this_method": true, "net_moment_μB_per_formula_unit": 0.16, "formation_energy_with_spin_orbit_eV_per_atom": -0.62, "band_gap_with_spin_orbit_eV": 0.0, "states_at_fermi_level_with_spin_orbit_per_eV_per_atom": 0.59, "dimensions_of_bonding": 3, "is_polar": false, "nearest_neighbours_Å": {"Ti–Co": 2.58, "Ti–Pt": 2.78}, "neighbours": {"Ti": "4 Co at 2.58 Å, 4 Pt at 2.78 Å and 5 Ti (4 at 2.88 and 1 at 3.15 Å)", "Co": "8 Ti at 2.58 Å and 4 Co at 2.88 Å [distorted cuboctahedron]", "Pt": "8 Ti at 2.78 Å and 4 Pt at 2.88 Å [cuboctahedron]"}, "shortest_distances_of_other_pairs_Å": {"Co–Pt": 3.46}, "lowest_mixture_of_other_formulas": [{"formula": "TiCo", "space_group": "Pm-3m", "share_of_atoms": 0.5, "formation_energy_eV_per_atom": -0.408, "structure_is_from": "the Materials Project"}, {"formula": "TiPt", "space_group": "P2_1/m", "share_of_atoms": 0.5, "formation_energy_eV_per_atom": -1.005, "structure_is_by_analogy": true}], "energy_above_that_mixture_meV_per_atom": 81}, "structure": {"cell": {"a": 2.884, "c": 6.923}, "sites": [["Ti", "2g", 0, 0, 0.2272], ["Co", "1c", 0.5, 0.5, 0], ["Pt", "1d", 0.5, 0.5, 0.5]], "relaxed_in": "r²SCAN", "before_relaxation": {"source": "a calculated one from the Alexandria database", "space_group": "P4/mmm", "cell": {"a": 2.841, "c": 7.102}, "sites": [["Ti", "2g", 0, 0, 0.2271], ["Co", "1c", 0.5, 0.5, 0], ["Pt", "1d", 0.5, 0.5, 0.5]]}}, "run_times": {"relaxation_and_ground_state": ["The learned potential PET-OMat, first guess at the structure, which DFT may not use (4 atoms): 9 s on 4 vCPUs (AMD EPYC).", "r²SCAN single point, 11 runs: from 7 s (4 atoms, 144 k-points, spin-polarised) to 84 s (16 atoms, 196 k-points, spin-polarised, light settings) on 4 vCPUs (AMD EPYC), summing to 3.8 min.", "r²SCAN single point, 3 runs (spin-polarised): from 12 s (16 atoms, 192 k-points, light settings) to 70 s (16 atoms, 1,024 k-points) on 16 vCPUs (AMD EPYC), summing to 99 s.", "r²SCAN relaxation (4 atoms, 726 k-points, spin-polarised, 7 steps): 21 s on 4 vCPUs (AMD EPYC).", "r²SCAN relaxation, 6 runs (spin-polarised): from 16 s (4 atoms, 3,584 k-points, 4 steps) to 2.4 min (16 atoms, 1,024 k-points, 6 steps) on 16 vCPUs (AMD EPYC), summing to 4.2 min.", "r²SCAN single point (4 atoms, 768 k-points, spin-polarised, light settings): 23 s on 4 vCPUs (AMD EPYC).", "r²SCAN single point with band energies (4 atoms, 4,096 k-points, bands at 333 k-points, spin-polarised): 17 s on 16 vCPUs (AMD EPYC).", "r²SCAN single point with density of states (4 atoms, 2,744 k-points, spin-polarised): 12 s on 16 vCPUs (AMD EPYC).", "r²SCAN+SOC single point with density of states (4 atoms, 2,744 k-points): 30 s on 16 vCPUs (AMD EPYC).", "Together these used 2.1 vCPU-hours."]}}